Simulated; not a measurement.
{"title": "A matched pair for the selective deposition of Mo: MoCl₅, with AcOH as the inhibitor, on Co(0001) and on SiO₂", "precursor": "MoCl₅ [molybdenum pentachloride]", "inhibitor": "AcOH [acetic acid]", "co-reactant": "H₂ [hydrogen]", "series": ["Selective deposition: MoCl₅ [molybdenum pentachloride], after AcOH [acetic acid], on two surfaces. The first is each member in turn, and the second is amorphous SiO₂ with 4.1 OH per nm²", "Selective deposition: each precursor, after AcOH [acetic acid], on two surfaces. The first is bare Co(0001), and the second is amorphous SiO₂ with 4.1 OH per nm²", "Selective deposition: MoCl₅ [molybdenum pentachloride], after each inhibitor, on two surfaces. The first is bare Co(0001), and the second is amorphous SiO₂ with 4.1 OH per nm²"], "method": "Plane-wave PAW DFT, on periodic slabs. Learned potentials quenched any glass and proposed the poses and paths, and r²SCAN+rVV10 refined the lowest, so it gives the structures, bond lengths and charges. The other functionals' energies are single points on those structures, with hybrids only where the slab has a gap. A lower pose or path may exist, and only a few sorts of first reaction were searched. On a layer those were up to three sorts at what is left of the surface, and one attack on the inhibitor.", "known_errors": "Such calculations failed our test of whether they predict a measured selectivity. A kinetic rule, which we fixed beforehand, turned their energies into a call of growth on one surface, on the other, or with no selectivity. It was right for 22 of 50 published cases (44%), where always saying “no selectivity” is right for 25. Of the 25 selective cases it got 6 and had 3 backwards, and it called 9 of the other 25 selective. Where all the functionals agreed it was right for 19 of 38. On 24 further cases it got 11, as does that same guess. This tests the slabs, the energies and that rule together, and says nothing of any one energy's accuracy. The simpler comparisons of rates that are given here weren't tested themselves, and neither they nor the methods' agreement should be read as a forecast of whether or where a film grows. Each surface is one small, ideal patch, which is taken to stay as it is. A rate is that of the most reactive site that was found, however scarce, so a face with few such sites can seem as reactive as one with many. Steps, grain boundaries, dirt, later reactions, the precursor's decomposition in the gas and the growth of nuclei are left out, so a ratio of first steps' rates isn't a film's selectivity. This method's transition states missed our check against measurements: r²SCAN+rVV10 put 18 of 19, mostly of small molecules on silicon and metals, lower against the gas than experiments do, and was off by 0.38 eV on average (76% of their mean size, or 3.7 decades in a rate at 250 °C), and rev-vdW-DF2 by 0.30 eV (59%). A second check judged r²SCAN+rVV10's mean errors by pass marks that we fixed beforehand. Its measurements are mostly of small molecules, and its desorptions mostly of weakly bound ones, near 200 K. The 55 free-energy barriers to desorption from metals were 22% off, mostly too high, which passes, but is no better than guessing one value for all (rev-vdW-DF2 was 30% off, mostly too low, and misses). Without Au and Ag r²SCAN+rVV10's error is 32%, which would miss. The 31 on bare oxides and graphite were 18% off, which passes (rev-vdW-DF2 was 29% off, and misses). The 20 prefactors of desorption were 1.5 decades off, mostly too high, which only just passes, but is no better than guessing one value for all. The 16 free-energy barriers to a first reaction on metals were 26% off, mostly too low, which misses (rev-vdW-DF2 was 26% off, mostly too low, and misses). The 14 free-energy barriers to a layer's decomposition on metals were 51% off, mostly too high, which misses, and is no better than guessing one value for all (rev-vdW-DF2 was 50% off, and misses). The worst was four times too high, in a perfect layer that left its fragments no free site, and 3 more layers gave no value. The 10 chances that a precursor reacts at a collision were 4.2 decades off, too high in 8, which misses, and is no better than guessing one value for all (rev-vdW-DF2 was 4.0 decades off, too high in 8, and misses). About half of those references are our estimates from the dose that saturates a face, whereas the calculation is for its best site. The 12 chances that H₂ or CH₄ reacts at a collision with a metal were 1.6 decades off, too high in 12, which passes (rev-vdW-DF2 was 1.0 decades off, too high in 10, and passes). The 43 full layers' densities were 27% off, which misses. On metals the outcome was right for 42 of 43 molecules that react on heating, and 18 of 27 that leave whole, which misses. Another 5 of its slowest cases hadn't ended. No rate was checked for a precursor of Mo, Ru or Hf, on a native oxide, or for any precursor on a layer. The SiO₂ slab isn't in its lowest form. The values here count from the slab as it was prepared, unless they say otherwise.", "definitions": "Energies are electronic ones, in eV, with no zero-point term. A binding energy, a top and a reaction energy count from the surface and the molecule apart, and are negative where they lie lower. A reaction's top is its highest saddle, or what stands in for one, and its products may lie higher still. Its barrier is that top above the whole molecule's bound state, as it's given. No barrier was searched between that state and the gas or a path's start, so the desorption barrier is taken as the binding's size. A reaction's values are those of the site where its path was followed, and its product may lie lower at another. A table of the fastest reaction's rates takes each method's own fastest at each temperature. But on a layer each reaction's way in from the gas was followed too, and gives the top where it's the harder step. A layer's loss counts from the intact layer, with any co-reactant apart. It's that of one of the better-held molecules, so a weaker one may go sooner, and the last ones later. A method that has no value for it is given r²SCAN+rVV10's in the fates. Those and the uptakes are a freshly dosed layer's, before any co-reactant. A star marks what is bound to the surface, and ·H a molecule or ligand that has taken up a hydrogen.", "rates": {"about": "Rates are by transition-state theory, from each named method's energies on r²SCAN+rVV10's structures, with a value for each temperature. The spread is the range of the methods' logarithms. rev-vdW-DF2 and optB88-vdW are close kin, so their agreement shows little. Gases are ideal, with their translation, rigid rotation, symmetry number and spin. Calculated vibrations are r²SCAN+rVV10's harmonic ones, of the whole molecule and of the surface's light atoms that it engages. A small imaginary one counts as real, and any under 50 cm⁻¹ is raised to that. Vibrations from the clean face are r²SCAN+rVV10's harmonic ones for the same sort of state without the inhibitor, so they leave out any entropy that crowding takes. Estimated vibrations come from a rule of ours, which turns a gas's rigid motions into soft vibrations and is fitted to calculated ones, so their prefactors are only typical ones. On 919 calculated states, most of them outside that fit, it misses the free energy's thermal part by 12% on average (about 13-fold in a rate at 280 °C), and by far more with bulky ligands, so it's shifted to match a like calculated state where there is one. Every site is taken to cover 0.2 nm², to match the calculated one, to ignore its neighbours and to trap each molecule that strikes it while it's empty. Desorption follows from that by detailed balance. “At once” marks a constant over kT/h, about 10¹³ s⁻¹, where this theory fails and no spread is given. A reaction's rate is how fast an unreacted site is converted for good, if that were its only reaction. A product can fall back until its by-product leaves, or until a further step uses it up, which is assumed to take a second. Only the time that a site spends unreacted is counted, unless a reaction's note says otherwise, so a rate can exceed that step's. A reaction with no barrier, whose product lies below the bound molecule, is taken straight from the gas, with no wait as that molecule, so its rate is an upper limit. A layer's group that leaves as a molecule counts as lost only once it's in the gas. An H atom that splits off an arriving molecule on a metal is assumed not to return. The rate includes the wait for a molecule, so it can't exceed the collisions, and methods that all reach that limit may still differ on the barrier. Tunnelling, other conformers and a weakly bound molecule's free gliding are left out, so the spread isn't the whole error. These are single steps on an ideal face, and not rates of growth.", "celsius": [250, 400, 550], "pressures_Pa": {"precursor": 10, "inhibitor": 100, "co-reactant": 100}}, "surfaces": {"Co(0001)": {"is": "bare Co(0001)", "work_function_eV": {"r²SCAN+rVV10": 5.11}}, "SiO₂": {"is": "amorphous SiO₂ with 4.1 OH per nm²", "note": "This is one patch of 1.5 nm² of one glass, whose sites differ from each other and from other patches'. It has strained small rings, and hollows about 5 Å deep.", "slab's_band_edges_from_the_vacuum_eV": {"r²SCAN+rVV10": {"highest_filled": -8.15, "lowest_empty": -1.93}, "HSE06-D3(BJ)": {"highest_filled": -9.09, "lowest_empty": -1.75}}}}, "precursor_on_the_clean_surfaces": {"Co(0001)": {"cell": "0.84 nm², 64 atoms before the gas, 3×3 k-points and 510 eV", "doubts": ["Some of these results are doubtful; see the notes after them."], "whole_molecule": {"held_by": "3 bonds between its Mo and the face's Co and 10 bonds between its Cl and the face's Co", "shortest_distances_Å": {"its Mo to the face's Co": 2.64, "its Cl to the face's Co": 2.32}, "its_most_stretched_bond": "Mo–Cl, by 22%", "bader_charge_of_the_bound_molecule_e": -1.38, "binding_energy_eV": {"r²SCAN+rVV10": -4.72, "rev-vdW-DF2": -3.93, "optB88-vdW": -3.9, "spread": "0.82 eV (17%)"}, "vibrations": "calculated", "desorption": {"log10_prefactor_per_second_at_400_C": 17.1, "log10_rate_constant_per_second": {"r²SCAN+rVV10": [-27.1, -17.2, -11.0], "rev-vdW-DF2": [-19.4, -11.3, -6.1], "optB88-vdW": [-19.2, -11.0, -5.9], "spread": [7.9, 6.2, 5.1]}}}, "fastest_reaction_by_r²SCAN+rVV10_at_400_C": {"equation": "MoCl₅ → MoCl₄* + Cl*", "doubts": ["Some of these results are doubtful; see the notes after them."], "sort": "scission of its Mo–Cl bond", "bader_charge_of_the_gas's_atoms_at_its_end_e": -1.61, "reaction_energy_eV": {"r²SCAN+rVV10": -5.56, "rev-vdW-DF2": -4.76, "optB88-vdW": -4.7, "spread": "0.86 eV (15%)"}, "vibrations": "calculated", "notes_on_the_results": {"doubts": ["No barrier was found on the path to its product, so its rate is an upper limit.", "Its reaction energy is that of a lower form of the product, to which no way was calculated."]}}, "notes_on_the_results": {"doubts": ["The bound molecule has a bond far longer than in the gas (Mo–Cl, by 22%), so it's only loosely called whole."]}}, "SiO₂": {"whole_molecule": {"held_by": "1 bond between its Mo and the face's O and 1 hydrogen bond between its Cl and the face's H", "shortest_distances_Å": {"its Mo to the face's O": 2.28, "its Cl to the face's H": 2.11}, "bader_charge_of_the_bound_molecule_e": -0.04, "binding_energy_eV": {"r²SCAN+rVV10": -1.08, "rev-vdW-DF2": -0.9, "optB88-vdW": -1.18, "HSE06-D3(BJ)": -1.15, "spread": "0.28 eV (26%)"}, "vibrations": "calculated", "desorption": {"log10_prefactor_per_second_at_400_C": 17.6, "log10_rate_constant_per_second": {"r²SCAN+rVV10": [8.3, 10.4, 11.7], "rev-vdW-DF2": [10.0, 11.7, 12.8], "optB88-vdW": [7.4, 9.7, 11.1], "HSE06-D3(BJ)": [7.6, 9.9, 11.3], "spread": [2.6, 2.0, 1.7]}}}, "fastest_reaction_by_r²SCAN+rVV10_at_400_C": {"equation": "O–H* + MoCl₅ → O–MoCl₄* + HCl", "doubts": ["Some of these results are doubtful; see the notes after them."], "sort": "exchange of its Cl with the face's O–H", "lengths_at_its_top_Å": {"O–H, parting": 1.83, "H–Cl, forming": 1.31, "Mo–O, forming": 1.96}, "reaction_energy_with_the_by_product_in_the_gas_eV": {"r²SCAN+rVV10": -0.2, "rev-vdW-DF2": -0.15, "optB88-vdW": -0.4, "HSE06-D3(BJ)": -0.35, "spread": "0.25 eV (125%)"}, "the_same_with_the_product_settled_to_a_lower_form_which_the_rates_do_not_use_eV": {"r²SCAN+rVV10": -0.67, "rev-vdW-DF2": -0.5, "optB88-vdW": -0.65, "HSE06-D3(BJ)": -0.72, "spread": "0.22 eV (33%)"}, "desorption_barrier_of_the_by_product_eV": {"r²SCAN+rVV10": 0.34, "rev-vdW-DF2": 0.31, "optB88-vdW": 0.4, "HSE06-D3(BJ)": 0.37, "spread": "0.09 eV (26%)"}, "vibrations": "calculated", "log10_prefactor_per_second_at_400_C": 13.3, "notes_on_the_results": {"doubts": ["Another proposed path, which might be lower, came to nothing in DFT."]}}, "other_reactions": [{"equation": "MoCl₅ → MoCl₄* + Cl*", "no_result": "DFT followed it, but its top, its product or its rate was unsound, so its values are left out. As calculated it wasn't clearly faster than those that are given, though it might be."}]}}, "inhibitor_on_the_clean_surfaces": {"Co(0001)": {"cell": "0.84 nm², 64 atoms before the gas, 3×3 k-points and 540 eV", "whole_molecule": {"held_by": "1 bond between its O and the face's Co", "shortest_distances_Å": {"its O to the face's Co": 2.03}, "its_most_stretched_bond": "O–H, by 3%", "bader_charge_of_the_bound_molecule_e": -0.06, "binding_energy_eV": {"r²SCAN+rVV10": -0.87, "rev-vdW-DF2": -0.72, "optB88-vdW": -0.77, "spread": "0.15 eV (17%)"}, "vibrations": "calculated", "desorption": {"log10_prefactor_per_second_at_400_C": 16.2, "log10_rate_constant_per_second": {"r²SCAN+rVV10": [8.9, 10.5, 11.5], "rev-vdW-DF2": [10.3, 11.6, 12.5], "optB88-vdW": [9.8, 11.3, 12.2], "spread": [1.4, 1.1, 1.0]}}}, "fastest_reaction_by_r²SCAN+rVV10_at_400_C": {"equation": "AcOH → OAc* + H*, by O–H scission", "doubts": ["Some of these results are doubtful; see the notes after them."], "sort": "scission of its O–H bond", "lengths_at_its_top_Å": {"O–H, parting": 1.31}, "bader_charge_of_the_gas's_atoms_at_its_end_e": -1.03, "reaction_energy_eV": {"r²SCAN+rVV10": -1.79, "rev-vdW-DF2": -1.4, "optB88-vdW": -1.46, "spread": "0.39 eV (22%)"}, "vibrations": "calculated", "log10_prefactor_per_second_at_400_C": 12.7, "notes_on_the_results": {"doubts": ["By r²SCAN+rVV10 at 400 °C its H could return within a second, so its rate holds only if that H is carried off.", "Its reaction energy is that of a lower form of the product, to which no way was calculated."]}}, "other_reactions": [{"equation": "AcOH → C₂H₃O₂* + H*, by C–H scission", "doubts": ["Some of these results are doubtful; see the notes after them."], "r²SCAN+rVV10": {"reaction_energy_eV": -1.09}, "notes_on_the_results": {"doubts": ["Its reaction energy is that of a lower form of the product, to which no way was calculated."]}}]}, "SiO₂": {"whole_molecule": {"held_by": "2 hydrogen bonds between its O and the face's H and 1 hydrogen bond between its H and the face's O", "shortest_distances_Å": {"its O to the face's H": 1.74, "its H to the face's O": 1.82}, "bader_charge_of_the_bound_molecule_e": 0.03, "binding_energy_eV": {"r²SCAN+rVV10": -1.1, "rev-vdW-DF2": -1.05, "optB88-vdW": -1.18, "HSE06-D3(BJ)": -1.12, "ωB97M-V": -1.06, "spread": "0.13 eV (12%)"}, "vibrations": "calculated", "desorption": {"log10_prefactor_per_second_at_400_C": 17.6, "log10_rate_constant_per_second": {"r²SCAN+rVV10": [8.2, 10.3, 11.6], "rev-vdW-DF2": [8.7, 10.7, 11.9], "optB88-vdW": [7.4, 9.7, 11.1], "HSE06-D3(BJ)": [8.0, 10.2, 11.5], "ωB97M-V": [8.6, 10.6, 11.8], "spread": [1.3, 1.0, 0.8]}}}, "fastest_reaction_by_r²SCAN+rVV10_at_400_C": {"equation": "OH* + AcOH → OAc* + H₂O", "sort": "condensation of its O–H with the face's O–H group", "lengths_at_its_top_Å": {"O–H, parting": 1.17, "Si–O, parting": 1.78, "H–O, forming": 1.22, "Si–O, forming": 1.84}, "reaction_energy_with_the_by_product_in_the_gas_eV": {"r²SCAN+rVV10": 0.02, "rev-vdW-DF2": 0.08, "optB88-vdW": -0.01, "HSE06-D3(BJ)": 0.03, "ωB97M-V": -0.02, "spread": "0.10 eV"}, "the_same_with_the_product_settled_to_a_lower_form_which_the_rates_do_not_use_eV": {"r²SCAN+rVV10": -0.14, "rev-vdW-DF2": -0.14, "optB88-vdW": -0.2, "HSE06-D3(BJ)": -0.17, "ωB97M-V": -0.16, "spread": "0.06 eV (43%)"}, "desorption_barrier_of_the_by_product_eV": {"r²SCAN+rVV10": 0.55, "rev-vdW-DF2": 0.53, "optB88-vdW": 0.59, "HSE06-D3(BJ)": 0.54, "ωB97M-V": 0.48, "spread": "0.11 eV (20%)"}, "vibrations": "calculated", "log10_prefactor_per_second_at_400_C": 12.3}, "other_reactions": [{"equation": "AcOH → OAc* + H*, by O–H scission, opening one of the face's Si–O bonds", "doubts": ["Its top is the highest structure on the lowest way through all that DFT's search calculated, and may be no true saddle.", "Some of these results are doubtful; see the notes after them."], "r²SCAN+rVV10": {"reaction_energy_eV": -0.92}, "notes_on_the_results": {"doubts": ["At 400 °C its product mostly falls back.", "Its top has no imaginary vibration among the atoms that were moved, so it's very flat, or needs more of the face to move."]}}]}}, "inhibitor_layers": {"Co(0001)": {"form": "a layer of C₂H₃O₂ from AcOH, held by O–Co bonds (AcOH → C₂H₃O₂* + ½ H₂)", "molecules_in_the_cell": 10, "molecules_per_nm2": 6.8, "height_Å": 4.5, "bonds_to_the_face": {"O–Co": {"for_each_molecule": 2.7, "mean_Å": 2.07}}, "share_of_the_face_hidden_from_above": 0.98, "widest_opening_from_above_Å": 0.8, "widest_opening_with_one_missing_Å": 2.3, "energy_of_adding_the_first_eV": {"r²SCAN+rVV10": -1.2, "rev-vdW-DF2": -0.88, "optB88-vdW": -0.98, "spread": "0.32 eV (27%)"}, "loss_by_heat": {"equation": "C₂H₃O₂* → C₂H₃O* + O*", "doubts": ["An acid's layer on a metal may also decompose by C–H scission, which wasn't searched, and so may go far sooner than this.", "Some of these results are doubtful; see the notes after them."], "reaction_energy_eV": {"r²SCAN+rVV10": 1.1, "rev-vdW-DF2": 0.98, "optB88-vdW": 1.02, "spread": "0.12 eV (11%)"}, "vibrations": "calculated and estimated", "log10_rate_of_crossing_its_top_per_molecule_per_second": {"r²SCAN+rVV10": [1.5, 4.1, 5.8], "rev-vdW-DF2": [3.6, 5.8, 7.2], "optB88-vdW": [3.0, 5.3, 6.8], "spread": [2.1, 1.7, 1.4]}, "notes_on_the_results": {"doubts": ["By r²SCAN+rVV10 at 400 °C its product mostly falls back, so its rate of crossing is an upper limit on its decomposing by this path.", "In C₂H₃O₂* → C₂H₃O* + O* nothing was followed to the gas. Its products lie where the path ended, which may be far above their lowest places. So the molecule may decompose nearly as fast as it crosses that top."]}}}, "SiO₂": {"form": "a layer of C₂H₃O₂ from AcOH, held by O–Si bonds, in place of some of the face's OH (AcOH + OH* → C₂H₃O₂* + H₂O)", "molecules_in_the_cell": 5, "molecules_per_nm2": 3.4, "height_Å": 2.2, "bonds_to_the_face": {"O–Si": {"for_each_molecule": 1.0, "mean_Å": 1.65}}, "hydrogen_bonds": {"the face's O–H to its O": {"for_each_molecule": 0.2, "mean_Å": 1.73}}, "share_of_the_face_hidden_from_above": 0.6, "widest_opening_from_above_Å": 4.5, "widest_opening_with_one_missing_Å": 7.0, "face's_protons_left_in_the_cell": {"O–H": 1}, "energy_of_adding_the_first_eV": {"r²SCAN+rVV10": -0.14, "rev-vdW-DF2": -0.14, "optB88-vdW": -0.2, "HSE06-D3(BJ)": -0.17, "ωB97M-V": -0.16, "spread": "0.06 eV (43%)"}, "loss_by_heat": {"equation": "C₂H₃O₂* + H* → AcOH", "doubts": ["Some of these results are doubtful; see the notes after them."], "reaction_energy_with_the_by_product_in_the_gas_eV": {"r²SCAN+rVV10": 1.58, "rev-vdW-DF2": 1.35, "optB88-vdW": 1.54, "HSE06-D3(BJ)": 1.57, "ωB97M-V": 1.6, "spread": "0.25 eV (16%)"}, "vibrations": "calculated", "log10_rate_per_molecule_per_second": {"r²SCAN+rVV10": [3.3, 5.9, 7.3], "rev-vdW-DF2": [4.8, 6.9, 8.1], "optB88-vdW": [3.9, 6.5, 7.9], "HSE06-D3(BJ)": [2.8, 5.3, 6.8], "ωB97M-V": [3.3, 5.8, 7.3], "spread": [2.0, 1.6, 1.3]}, "notes_on_the_results": {"doubts": ["The step C₂H₃O₂* + H* → AcOH uses up a cell's 1 remaining acidic H, so by itself it can take at most 1 of its 5 molecules, and only thins the layer.", "The layer is crowded, in that its weakest molecule gains 0.3 eV less than a lone one in r²SCAN+rVV10. Any one molecule's loss can relieve that, so a fast loss may only thin the layer."]}}, "loss_by_H₂": {"equation": "C₂H₃O₂* + H₂ → AcOH + H*", "doubts": ["Some of these results are doubtful; see the notes after them."], "reaction_energy_with_the_by_product_in_the_gas_eV": {"r²SCAN+rVV10": 1.15, "rev-vdW-DF2": 1.04, "optB88-vdW": 1.22, "HSE06-D3(BJ)": 1.04, "ωB97M-V": 1.14, "spread": "0.18 eV (16%)"}, "vibrations": "calculated", "log10_rate_per_molecule_per_second": {"r²SCAN+rVV10": [-12.8, -9.3, -7.0], "rev-vdW-DF2": [-12.8, -9.2, -7.0], "optB88-vdW": [-13.4, -9.7, -7.4], "HSE06-D3(BJ)": [-13.0, -9.4, -7.1], "ωB97M-V": [-14.5, -10.6, -8.1], "spread": [1.7, 1.4, 1.1]}, "notes_on_the_results": {"doubts": ["The layer is crowded, in that its weakest molecule gains 0.3 eV less than a lone one in r²SCAN+rVV10. Any one molecule's loss can relieve that, so a fast loss may only thin the layer."]}}}}, "precursor_on_a_full_layer": {"Co(0001)": {"note": "These take the layer as given, though r²SCAN+rVV10 doesn't show it to stay at 250 or 400 or 550 °C.", "cell": "1.47 nm², with 182 atoms in the slab and its layer, 2×2 k-points and a cutoff of 540 eV", "doubts": ["Some of these results are doubtful; see the notes after them."], "whole_molecule": {"held_by": "the charge that it has traded with the surface, with no bond or hydrogen bond, going by distances", "shortest_distances_Å": {"its Cl to an inhibitor's H": 2.66}, "height_of_its_Mo_above_the_undisturbed_layer's_highest_heavy_atom_Å": 3.3, "bader_charge_of_the_bound_molecule_e": -0.78, "binding_energy_eV": {"r²SCAN+rVV10": -1.79, "rev-vdW-DF2": -1.33, "optB88-vdW": -1.52, "spread": "0.46 eV (26%)"}, "vibrations": "estimated", "desorption": {"log10_prefactor_per_second_at_400_C": 16.8, "log10_rate_constant_per_second": {"r²SCAN+rVV10": [0.9, 4.5, 6.7], "rev-vdW-DF2": [5.4, 8.0, 9.6], "optB88-vdW": [3.6, 6.6, 8.4], "spread": [4.5, 3.5, 2.9]}}}, "fastest_reaction_by_r²SCAN+rVV10_at_400_C": {"equation": "[C₂H₃O₂]* + MoCl₅ → Cl* + [C₂H₃O₂]MoCl₄*, where the inhibitor's group is in square brackets", "doubts": ["Some of these results are doubtful; see the notes after them."], "sort": "an attack at the O that anchors the inhibitor, with a ligand going to the face's Co", "lengths_at_its_top_Å": {"Mo–Cl, parting": 2.45, "Mo–O, forming": 2.26}, "reaction_energy_eV": {"r²SCAN+rVV10": -1.84, "rev-vdW-DF2": -1.74, "optB88-vdW": -1.83, "spread": "0.10 eV (5%)"}, "vibrations": "estimated", "log10_prefactor_per_second_at_400_C": 12.1, "notes_on_the_results": {"doubts": ["Its saddle wasn't followed down to the reactants and the products.", "Its product has a MoC₂H₃O₂Cl₄ with no bond to the face or the layer. Whether that would stay wasn't calculated.", "Its product's acid group has another O that could also bond to the Mo. That chelate wasn't searched for, and may be lower."]}}, "note_on_the_rates": "They take the molecule to wait as the bound ion, whose coverage isn't known. An empty site's rate, which is an upper limit, has a log10 of -2.3 at 400 °C in r²SCAN+rVV10.", "notes_on_the_results": {"doubts": ["The bound precursor is partly or wholly an ion, with no bond to the face or the layer. Such ions repel, so this binding holds only for about one to a cell, and doesn't show that they would fill the sites. No hybrid checked that transfer of charge, which semilocal functionals tend to overstate."]}}, "SiO₂": {"note": "These take the layer as given, though r²SCAN+rVV10 doesn't show it to stay at 250 or 400 or 550 °C.", "not_searched": ["The clean face's reaction MoCl₅ → MoCl₄* + Cl* wasn't searched here."], "whole_molecule": {"held_by": "bonding of its Mo to an inhibitor's O", "shortest_distances_Å": {"its Mo to an inhibitor's O": 2.13}, "height_of_its_Mo_above_the_undisturbed_layer's_highest_heavy_atom_Å": 0.5, "bader_charge_of_the_bound_molecule_e": -0.12, "binding_energy_eV": {"r²SCAN+rVV10": -1.18, "rev-vdW-DF2": -0.99, "optB88-vdW": -1.22, "HSE06-D3(BJ)": -1.16, "spread": "0.23 eV (19%)"}, "vibrations": "estimated", "desorption": {"log10_prefactor_per_second_at_400_C": 17.6, "log10_rate_constant_per_second": {"r²SCAN+rVV10": [6.7, 9.2, 10.7], "rev-vdW-DF2": [8.5, 10.6, 11.8], "optB88-vdW": [6.4, 8.9, 10.5], "HSE06-D3(BJ)": [6.9, 9.3, 10.8], "spread": [2.1, 1.7, 1.3]}}}, "other_reactions": [{"equation": "O–H* + MoCl₅ → O–MoCl₄* + HCl", "r²SCAN+rVV10": {"reaction_energy_with_the_by_product_in_the_gas_eV": 0.45}}]}}, "precursor_on_a_layer_with_one_molecule_missing": {"Co(0001)": {"note": "These take the layer as given, though r²SCAN+rVV10 doesn't show it to stay at 250 or 400 or 550 °C.", "cell": "1.47 nm², with 175 atoms in the slab and its layer, 2×2 k-points and a cutoff of 540 eV", "doubts": ["Some of these results are doubtful; see the notes after them."], "not_searched": ["The products of scission of its Mo–Cl bond didn't keep their bonds as DFT relaxed them."], "whole_molecule": {"held_by": "the charge that it has traded with the surface, with no bond or hydrogen bond, going by distances", "shortest_distances_Å": {"its Cl to an inhibitor's H": 2.49}, "height_of_its_Mo_above_the_undisturbed_layer's_highest_heavy_atom_Å": 2.2, "bader_charge_of_the_bound_molecule_e": -0.82, "binding_energy_eV": {"r²SCAN+rVV10": -1.91, "rev-vdW-DF2": -1.48, "optB88-vdW": -1.72, "spread": "0.43 eV (23%)"}, "vibrations": "estimated", "desorption": {"log10_prefactor_per_second_at_400_C": 16.8, "log10_rate_constant_per_second": {"r²SCAN+rVV10": [-0.2, 3.6, 6.0], "rev-vdW-DF2": [4.0, 6.9, 8.7], "optB88-vdW": [1.6, 5.0, 7.2], "spread": [4.2, 3.3, 2.7]}}}, "notes_on_the_results": {"doubts": ["The whole precursor binds more strongly once it has entered between the inhibitors, which is listed as a reaction.", "The bound precursor is partly or wholly an ion, with no bond to the face or the layer. Such ions repel, so this binding holds only for about one to a cell, and doesn't show that they would fill the sites. No hybrid checked that transfer of charge, which semilocal functionals tend to overstate."]}}, "SiO₂": {"note": "These take the layer as given, though r²SCAN+rVV10 doesn't show it to stay at 250 or 400 or 550 °C.", "not_searched": ["The clean face's reaction MoCl₅ → MoCl₄* + Cl* wasn't searched here."], "whole_molecule": {"held_by": "bonding of its Mo to an inhibitor's O", "shortest_distances_Å": {"its Mo to an inhibitor's O": 2.14}, "height_of_its_Mo_above_the_undisturbed_layer's_highest_heavy_atom_Å": 0.5, "bader_charge_of_the_bound_molecule_e": -0.11, "binding_energy_eV": {"r²SCAN+rVV10": -1.14, "rev-vdW-DF2": -0.94, "optB88-vdW": -1.15, "HSE06-D3(BJ)": -1.1, "spread": "0.21 eV (18%)"}, "vibrations": "estimated", "desorption": {"log10_prefactor_per_second_at_400_C": 17.7, "log10_rate_constant_per_second": {"r²SCAN+rVV10": [6.8, 9.3, 10.8], "rev-vdW-DF2": [8.7, 10.8, 12.0], "optB88-vdW": [6.8, 9.2, 10.8], "HSE06-D3(BJ)": [7.2, 9.6, 11.1], "spread": [1.9, 1.6, 1.2]}}}, "fastest_reaction_by_r²SCAN+rVV10_at_400_C": {"equation": "O–H* + MoCl₅ → O–MoCl₄* + HCl", "sort": "exchange of its Cl with the face's O–H", "lengths_at_its_top_Å": {"O–H, parting": 1.38, "H–Cl, forming": 1.45, "Mo–O, forming": 2.04}, "reaction_energy_with_the_by_product_in_the_gas_eV": {"r²SCAN+rVV10": -0.22, "rev-vdW-DF2": -0.12, "optB88-vdW": -0.33, "HSE06-D3(BJ)": -0.41, "spread": "0.29 eV (132%)"}, "desorption_barrier_of_the_by_product_eV": {"r²SCAN+rVV10": 0.2, "rev-vdW-DF2": 0.21, "optB88-vdW": 0.27, "HSE06-D3(BJ)": 0.22, "spread": "0.07 eV (35%)"}, "vibrations": "calculated and from the clean face and estimated", "log10_prefactor_per_second_at_400_C": 13.2}, "other_reactions": [{"equation": "[C₂H₃O₂]* + MoCl₅ → Cl* + [C₂H₃O₂]MoCl₄, where the inhibitor's group is in square brackets", "doubts": ["Some of these results are doubtful; see the notes after them."], "r²SCAN+rVV10": {"reaction_energy_with_the_by_product_in_the_gas_eV": -0.09}, "notes_on_the_results": {"doubts": ["Its saddle wasn't followed down to the reactants and the products.", "Its saddle is so flat that the precursor's and the reacting atoms' vibrations show no unstable mode, so it may be only a shoulder."]}}]}}, "comparison": {"about": "These are calculated steps on ideal slabs, and no forecast of whether or where a film grows, even where the methods agree. A rule that we built on such steps called 22 of 50 published cases of selective deposition rightly (44%), where always saying “no selectivity” gets 25. What follows comes from the same states as the rates above. The precursor's uptake is how often an empty site gains it for at least a second. Where the bound molecule stays that long, every collision is assumed to count, less any that a calculated saddle before that state turns back. Otherwise it's the collisions times the chance of its likeliest reaction that leaves its central atom there. It has a range where a product can fall back or carry that atom off, or where the whole molecule, if it ignored its neighbours, would fill most sites but leaves within a second, as the further step that uses that state up takes a second or no time. Where r²SCAN+rVV10 has a by-product leave within that second, its calculated exit is the further step, and gives no range. By our own criterion the inhibitor stays where a lone molecule takes the layer's form within 100 s at 100 Pa, and then can't return to the gas within a second. A form that loses an H to a metal, or an acidic one to a bare metallic nitride's N or a metal's adsorbed O (whose hop to the metal is assumed), stays instead unless it's over 0.2 eV uphill in free energy, with that H adsorbed or gone as H₂ at 0.1 Pa, and always where we lack the H's energy. The layer is then taken to be complete, unless heat removes one of its molecules, or takes one over the top of a scission on a metal (other than a β hydrogen's), within a second, which may only thin it, and the precursor then has no rate. Nor has it where a form that wouldn't last crosses such a top, or loses one of two fragments other than H, sooner than it returns to the gas. Otherwise, where no form stays the surface is taken to be clean, though a few molecules may still break there, and where only another form does, whose layer wasn't calculated, the precursor has no rate. A layer is full by our own cut-off on what a further molecule gains, and a missing molecule's site is as it was before the inhibitor came. Further bonds, cross-links and reactions of a molecule's leftover ligands are left out, and only a few sorts of loss were searched. A form that has given off a by-product is assumed not to return, though on a hydroxylated oxide it might, by taking a neighbouring OH's proton.", "the_inhibitor's_fate": {"Co(0001)": {"note": "These leave out a possible way of decomposing, which wasn't searched.", "r²SCAN+rVV10": ["thins or decomposes", "thins or decomposes", "thins or decomposes"], "rev-vdW-DF2": ["thins or decomposes", "thins or decomposes", "thins or decomposes"], "optB88-vdW": ["thins or decomposes", "thins or decomposes", "thins or decomposes"]}, "SiO₂": {"r²SCAN+rVV10": ["is thinned by heat", "is thinned by heat", "is thinned by heat"], "rev-vdW-DF2": ["is thinned by heat", "is thinned by heat", "is thinned by heat"], "optB88-vdW": ["is thinned by heat", "is thinned by heat", "is thinned by heat"], "HSE06-D3(BJ)": ["is thinned by heat", "is thinned by heat", "is thinned by heat"], "ωB97M-V": ["is thinned by heat", "is thinned by heat", "is thinned by heat"]}}, "log10_of_the_precursor's_uptake_on_Co(0001)_over_that_on_SiO₂": {"without the inhibitor": {"r²SCAN+rVV10": [1.0, 1.8, 2.2], "rev-vdW-DF2": [2.0, 2.5, 2.8], "optB88-vdW": [0.0, 0.4, 1.0], "spread": [2.0, 2.1, 1.8]}}, "at_400_C": {"the inhibitor": "By r²SCAN+rVV10, on Co(0001) the inhibitor thins or decomposes, and on SiO₂ it is thinned by heat. On Co(0001) the layer's form lasts only if the H that it loses is carried off. On Co(0001) heat breaks up a better-held molecule of the layer in very roughly 10^-4 s (C₂H₃O₂* → C₂H₃O* + O*, +1.1 eV), though its fragments may rejoin. What that leaves can differ from the calculated gap. On SiO₂ heat removes a better-held molecule of the layer in about 10^-6 s (C₂H₃O₂* + H* → AcOH, +1.6 eV), but that uses up the acidic H, and so only thins it. What that leaves can differ from the calculated gap.", "without the inhibitor": "By r²SCAN+rVV10, on Co(0001) the precursor binds by 4.7 eV and stays, and is assumed to be taken up at every collision, which is an upper limit, as any barrier on its way in is left out. On Co(0001) its bound state already has a bond far longer than in the gas, and so is partly reacted. On SiO₂ the precursor is taken up by reacting (O–H* + MoCl₅ → O–MoCl₄* + HCl), at about 10^2 s⁻¹. On SiO₂ that reaction may have an easier way than the one that is given, so the rate may be too low. Its calculated uptake is at least tenfold faster on Co(0001) by r²SCAN+rVV10 and rev-vdW-DF2, but within tenfold on the two by optB88-vdW. It's over 1 s⁻¹ on both by all 3 methods."}}}